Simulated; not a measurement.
{"series": "cyclo[CH(O)CH2CH2CHCHCH]* → chd* + O* (chd is 1,3-cyclohexadiene, C6H8), on the clean faces of conductors", "what_changes": "the face", "about": "These values are gathered from the members' own records, and the series may have further members that aren't given here. A pair of members is compared in the methods that have both. The methods disagree on it if two put it in opposite orders, each by more than any stated margin, and it's otherwise too close to tell if one is within that margin. Signs are counted likewise. A percentage is null where the mean size is within the margin. Agreement between methods doesn't show that they're right.", "quantities": [{"quantity": "the reaction's energy, in eV", "methods_and_checks": ["Plane-wave PAW DFT. rev-vdW-DF2 made the structures and vibrations, from starts that learned potentials proposed, and r²SCAN+rVV10, optB88-vdW and RPBE are single points on those structures. optB88-vdW is close kin to rev-vdW-DF2, so their agreement shows little, and RPBE has no dispersion, so it binds large fragments too weakly. A star marks what is adsorbed. Each fragment is alone in its cell on a clean face, where a film that grows is crowded and rough. Energies are electronic, with no zero-point energy unless they say so. Against 9 binding energies of H, O and small molecules on Ru, Rh and Ir, derived from measurements, the mean absolute error was 0.33 eV (29% of the mean size) in rev-vdW-DF2, 0.49 (43%) in r²SCAN+rVV10, 0.33 (29%) in optB88-vdW and 0.29 (25%) in RPBE. In rev-vdW-DF2, all of them were too strong. RPBE's error is mostly that of NH₃ and two alkanes, which it binds too weakly or not at all. In rev-vdW-DF2, 7 differences between them of over 0.2 eV (0.61 on average) were 25% off, and 100% had the right sign. So rev-vdW-DF2 missed our pass mark (0.2 eV and 25%, with differences under 50% off and 85% right in sign). Trends between faces are barely tested. No measured case had a halogen, a precursor or a large ligand, or was on Mo or a compound."], "members": [{"member": "Mo(110)", "rev-vdW-DF2": -1.32, "r²SCAN+rVV10": -1.42, "optB88-vdW": -1.32, "RPBE": -1.32}, {"member": "Rh(111)", "rev-vdW-DF2": -0.48, "r²SCAN+rVV10": -0.51, "optB88-vdW": -0.45, "RPBE": -0.4}, {"member": "Ru(0001)", "rev-vdW-DF2": -0.85, "r²SCAN+rVV10": -0.97, "optB88-vdW": -0.78, "RPBE": -0.69}, {"member": "Ru(10-11)", "rev-vdW-DF2": -0.98, "r²SCAN+rVV10": -1.07, "optB88-vdW": -0.85, "RPBE": -0.75}, {"member": "Ru(10-15)", "rev-vdW-DF2": -1.32, "r²SCAN+rVV10": -1.38, "optB88-vdW": -1.29, "RPBE": -1.57}, {"member": "W(110)", "rev-vdW-DF2": -1.41, "r²SCAN+rVV10": -1.56, "optB88-vdW": -1.36, "RPBE": -1.36}], "agreement": {"margin": 0.05, "all methods but RPBE": {"on_each_member's_sign": {"agree": 6, "disagree": 0}, "on_each_pair's_order": {"agree": 13, "disagree": 0, "too_close_to_tell": 2}}, "all methods": {"on_each_member's_sign": {"agree": 6, "disagree": 0}, "on_each_pair's_order": {"agree": 12, "disagree": 1, "too_close_to_tell": 2}}, "r²SCAN+rVV10 against rev-vdW-DF2": {"on_each_member's_sign": {"agree": 6, "disagree": 0}, "on_each_pair's_order": {"agree": 14, "disagree": 0, "too_close_to_tell": 1}, "mean_difference": -0.0917, "mean_absolute_difference_as_percent_of_the_mean_size": 8.6, "mean_absolute_difference_in_changes_between_members_as_percent_of_their_mean_size": 12.3}, "optB88-vdW against rev-vdW-DF2": {"on_each_member's_sign": {"agree": 6, "disagree": 0}, "on_each_pair's_order": {"agree": 13, "disagree": 0, "too_close_to_tell": 2}, "mean_difference": 0.0517, "mean_absolute_difference_as_percent_of_the_mean_size": 4.9, "mean_absolute_difference_in_changes_between_members_as_percent_of_their_mean_size": 12.3}, "RPBE against rev-vdW-DF2": {"on_each_member's_sign": {"agree": 6, "disagree": 0}, "on_each_pair's_order": {"agree": 12, "disagree": 1, "too_close_to_tell": 2}, "mean_difference": 0.045, "mean_absolute_difference_as_percent_of_the_mean_size": 12.1, "mean_absolute_difference_in_changes_between_members_as_percent_of_their_mean_size": 45.5}}}, {"quantity": "the barrier, as the rise from the reactants to the highest of them, the top and the products, in eV", "methods_and_checks": ["Plane-wave PAW DFT. rev-vdW-DF2 made the structures and vibrations, from starts that learned potentials proposed, and r²SCAN+rVV10, optB88-vdW and RPBE are single points on those structures. optB88-vdW is close kin to rev-vdW-DF2, so their agreement shows little, and RPBE has no dispersion, so it binds large fragments too weakly. A star marks what is adsorbed. Each fragment is alone in its cell on a clean face, where a film that grows is crowded and rough. Energies are electronic, with no zero-point energy unless they say so. Against 15 barriers of small molecules on Ru, Rh, Ir and NiAl, derived from measurements (three are those of functionals that match molecular beams, one of them RPBE), the mean absolute error was 0.41 eV (46% of the mean size) in rev-vdW-DF2, 0.50 (55%) in r²SCAN+rVV10, 0.35 (39%) in optB88-vdW and 0.16 (18%) in RPBE. On average rev-vdW-DF2 put the 7 from the gas 0.56 eV (77%) too low, the 5 splittings on the surface 0.29 eV (31%) too low and the 3 recombinations 0.28 eV (22%) too high. In rev-vdW-DF2, 29 differences between them of over 0.2 eV (0.87 on average) were 58% off, and 86% had the right sign. So rev-vdW-DF2 missed our pass mark (0.2 eV and 25%, with differences under 50% off and 85% right in sign). RPBE met it. Trends between faces are barely tested. No measured case had a halogen, a precursor or a large ligand, or was on Mo or a silicide."], "members": [{"member": "Mo(110)", "rev-vdW-DF2": 0.36, "r²SCAN+rVV10": 0.39, "optB88-vdW": 0.29, "RPBE": 0.34}, {"member": "Rh(111)", "rev-vdW-DF2": 0.7, "r²SCAN+rVV10": 0.79, "optB88-vdW": 0.67, "RPBE": 0.72}, {"member": "Ru(0001)", "rev-vdW-DF2": 0.63, "r²SCAN+rVV10": 0.72, "optB88-vdW": 0.59, "RPBE": 0.65}, {"member": "Ru(10-11)", "rev-vdW-DF2": 0.49, "r²SCAN+rVV10": 0.57, "optB88-vdW": 0.45, "RPBE": 0.52}, {"member": "Ru(10-15)", "rev-vdW-DF2": 0.34, "r²SCAN+rVV10": 0.39, "optB88-vdW": 0.35, "RPBE": 0.21}, {"member": "W(110)", "rev-vdW-DF2": 0.28, "r²SCAN+rVV10": 0.31, "optB88-vdW": 0.27, "RPBE": 0.33}], "agreement": {"margin": 0.05, "all methods but RPBE": {"on_each_member's_sign": {"agree": 6, "disagree": 0}, "on_each_pair's_order": {"agree": 13, "disagree": 0, "too_close_to_tell": 2}}, "all methods": {"on_each_member's_sign": {"agree": 6, "disagree": 0}, "on_each_pair's_order": {"agree": 12, "disagree": 2, "too_close_to_tell": 1}}, "r²SCAN+rVV10 against rev-vdW-DF2": {"on_each_member's_sign": {"agree": 6, "disagree": 0}, "on_each_pair's_order": {"agree": 14, "disagree": 0, "too_close_to_tell": 1}, "mean_difference": 0.0617, "mean_absolute_difference_as_percent_of_the_mean_size": 13.2, "mean_absolute_difference_in_changes_between_members_as_percent_of_their_mean_size": 16.5}, "optB88-vdW against rev-vdW-DF2": {"on_each_member's_sign": {"agree": 6, "disagree": 0}, "on_each_pair's_order": {"agree": 13, "disagree": 0, "too_close_to_tell": 2}, "mean_difference": -0.03, "mean_absolute_difference_as_percent_of_the_mean_size": 7.1, "mean_absolute_difference_in_changes_between_members_as_percent_of_their_mean_size": 16.1}, "RPBE against rev-vdW-DF2": {"on_each_member's_sign": {"agree": 6, "disagree": 0}, "on_each_pair's_order": {"agree": 12, "disagree": 1, "too_close_to_tell": 2}, "mean_difference": -0.005, "mean_absolute_difference_as_percent_of_the_mean_size": 9.6, "mean_absolute_difference_in_changes_between_members_as_percent_of_their_mean_size": 33.9}}}]}